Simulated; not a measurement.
{"formula": "BaNi2Sn2", "space_group": "C2/m", "property": "relaxed structure and formation energy", "method": {"name": "r²SCAN", "program": "dft", "known_error": "On alloys and other crystals with few anions or none in our tests, it missed measured formation enthalpies by 0.05 eV per atom and volumes by 1.5% on average. Its competing phases and elements may have used any of our builds. Put on one zero, their energies agreed within 0.13 meV per atom in nine of ten, but about one magnetic run in fifty ended in another state."}, "notes": ["A learned potential took the relaxation's first steps, and DFT finished it. No distortion of lower symmetry was looked for, except any that an order of spins or orbitals brings, so the crystal may be unstable against one.", "The values with spin–orbit coupling rest on a further run, with no atom moved. All the others leave it out.", "The hull is built from a list of measured and predicted phases of these elements, in the same method. Most of those were relaxed by a learned potential and then loosely by DFT, which in a few left the potential's cell as it was.", "In our tests the cohesive energies of 22 transition metals missed by 0.4 eV per atom on average, and a compound carries its elements' errors in proportion.", "The states at the Fermi level are averaged over about 0.1 eV.", "The formation energy is relative to bcc Ba, ferromagnetic fcc Ni and grey Sn.", "r²SCAN puts grey tin, the reference for Sn, about 0.1 eV per atom too far below white tin, the metal (against the real difference in Mehl et al., arXiv:2010.07168). So a metal's formation energy can be about 0.1 eV too high for each Sn atom, as our fit to measured intermetallics also finds, with a wide scatter. That changes its energy above the hull only where elemental Sn is a competing phase."], "values": {"formation_energy_eV_per_atom": -0.409, "energy_above_hull_meV_per_atom": 37, "cohesive_energy_eV_per_atom": 3.98, "band_gap_eV": 0.0, "states_at_fermi_level_per_eV_per_atom": 0.45, "unenhanced_sommerfeld_coefficient_mJ_per_K2_per_mol_of_atoms": 1.05, "density_g_per_cm3": 6.99, "volume_Å3_per_atom": 23.38, "magnetic_order": "none", "formation_energy_with_spin_orbit_eV_per_atom": -0.41, "band_gap_with_spin_orbit_eV": 0.0, "states_at_fermi_level_with_spin_orbit_per_eV_per_atom": 0.45, "dimensions_of_bonding": 3, "is_polar": false, "nearest_neighbours_Å": {"Ni–Sn": 2.51, "Ba–Ni": 3.34}, "neighbours": {"Ba": "8 Ni (4 at 3.34 and 4 at 3.90 Å) and 10 Sn at 3.59 to 3.82 Å", "Ni": "4 Sn (2 at 2.51 and 2 at 2.57 Å), 1 Ni at 2.60 Å and 4 Ba (2 at 3.34 and 2 at 3.90 Å) [2 more Ni at 3.25 Å]", "Sn": "4 Ni (2 at 2.51 and 2 at 2.57 Å), 2 Sn at 3.19 and 3.59 Å and 5 Ba at 3.59 to 3.82 Å"}, "lowest_mixture_of_other_formulas": [{"formula": "Ni3Sn2", "space_group": "Pnma", "share_of_atoms": 0.5, "formation_energy_eV_per_atom": -0.215, "structure_is_from": "the Materials Project"}, {"formula": "BaSn", "space_group": "Cmcm", "share_of_atoms": 0.4, "formation_energy_eV_per_atom": -0.846, "structure_is_from": "the Materials Project"}, {"formula": "Ni", "share_of_atoms": 0.1}], "energy_above_that_mixture_meV_per_atom": 37}, "structure": {"cell": {"a": 6.332, "b": 6.634, "c": 6.158, "beta": 115.34}, "sites": [["Ba", "2a", 0, 0, 0], ["Ni", "4h", 0, 0.1959, 0.5], ["Sn", "4i", 0.3756, 0, 0.6773]], "relaxed_in": "r²SCAN", "before_relaxation": {"source": "a calculated one from the Alexandria database", "space_group": "C2/m", "cell": {"a": 6.42, "b": 6.685, "c": 6.18, "beta": 116.12}, "sites": [["Ba", "2a", 0, 0, 0], ["Ni", "4h", 0, 0.1971, 0.5], ["Sn", "4i", 0.3777, 0, 0.6831]]}}, "notes_on_the_results": {"notes": ["Another structure of this formula, one built by analogy with a form of BaNi₂Si₂, in space group Cmcm, lies 1 meV per atom below the crystal, which counts as a tie, and has nearly the same volume.", "No lower state came from starting with parallel or opposed spins."]}, "run_times": {"relaxation_and_ground_state": ["The learned potential PET-OMat, first guess at the structure, which DFT may not use (5 atoms): 11 s on 4 vCPUs (Intel Xeon).", "r²SCAN single point, 7 runs (5 atoms): from 12 s (288 k-points, light settings) to 27 s (288 k-points, spin-polarised, light settings) on 4 vCPUs (AMD EPYC), summing to 2.2 min.", "r²SCAN single point, 4 runs (10 atoms, 144 k-points, spin-polarised, light settings): 8 to 10 s each on 16 vCPUs (AMD EPYC), summing to 37 s.", "r²SCAN relaxation (5 atoms, 360 k-points, 5 steps): 8 s on 16 vCPUs (AMD EPYC).", "r²SCAN single point with band energies (5 atoms, 384 k-points, bands at 534 k-points): 9 s on 16 vCPUs (AMD EPYC).", "r²SCAN single point with density of states (5 atoms, 192 k-points, 1,536-point k-mesh for the density of states): 9 s on 16 vCPUs (AMD EPYC).", "r²SCAN+SOC single point with density of states (5 atoms, 192 k-points, 1,536-point k-mesh for the density of states): 30 s on 16 vCPUs (AMD EPYC).", "Together these used 34 vCPU-minutes."]}}